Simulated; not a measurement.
{"formula": "InGaSb2", "space_group": "P-4m2", "property": "quasiparticle band gap", "method": {"name": "G₀W₀ from HSE06, without phonons or spin–orbit coupling", "program": "dft", "known_error": "In our tests on six crystals whose gaps in r²SCAN are too narrow to start from, G₀W₀ from HSE06 without spin–orbit coupling was 0.1 to 0.5 eV wider than the measured gap."}, "notes": ["Spin–orbit coupling on In and Sb can narrow the gap by tenths of an eV or more where their p or d states form a band edge, above all a degenerate one.", "The DFT code gives the quasiparticle levels, and our own scripts extrapolate them in plane waves and k-points and interpolate them onto a denser mesh of k-points."], "caution": "The crystal's structure or ground state is in some doubt; see the notes after the results.", "structure": {"cell": {"a": 4.455, "c": 6.346}, "sites": [["In", "1a", 0, 0, 0], ["Ga", "1c", 0.5, 0.5, 0.5], ["Sb", "2g", 0, 0.5, 0.2674]], "relaxed_in": "r²SCAN+rVV10", "starting_structure": "a calculated one from the Materials Project"}, "values": {"band_gap_eV": 0.49, "gap_type": "direct", "valence_top_at": "Γ", "conduction_bottom_at": "Γ", "least_direct_gap_eV": 0.49, "numerical_error_eV": 0.06, "quasiparticle_weight_at_valence_top": 0.76, "quasiparticle_weight_at_conduction_bottom": 0.77, "gap_between_the_same_states_in_HSE06_eV": 0.39, "gap_between_the_same_states_with_bare_exchange_eV": 4.4, "band_gap_with_spin_orbit_eV": null}, "measured": ["Measured on Ga0.5In0.5Sb (alloy, F-43m): band gap 0.34 eV.", "Measured on Ga0.5In0.5Sb (alloy, F-43m): band gap 0.43 eV."], "ground_state": {"method": "r²SCAN+rVV10", "program": "dft", "energy_above_hull_meV_per_atom": 17, "band_gap_eV": 0.09, "band_gap_with_spin_orbit_eV": 0.0, "magnetic_order": "none"}, "notes_on_the_results": {"notes": ["On 256 k-points, with the screening and the empty bands cut off at 100 eV, G₀W₀'s gap is an unconverged 0.57 eV. Extrapolating the mesh, from 108 and 256 points, changes that by +0.01 eV. Extrapolating the basis, by runs with harder PAW files and cutoffs of up to 400 eV on a coarser mesh, and by a remainder that is fitted to higher cutoffs in small cells, changes it by −0.10 eV. The numerical error is about ±0.06 eV, mostly from the basis.", "Spin–orbit coupling leaves r²SCAN with little or no gap, so its effect isn't estimated.", "The gap with spin–orbit coupling isn't given. The coupling's effect is taken from r²SCAN's band edges, and without a hybrid the crystal has hardly any gap.", "The remaining notes are on the crystal's structure and ground state.", "Another structure of this formula, one from Alexandria in space group I-42d, lies 11 meV per atom below the crystal."]}, "run_times": {"this_property": ["G₀W₀@HSE06 quasiparticle energies with their ground state, 2 runs (4 atoms, 314 bands, 100 eV screening cutoff): 5 s (4 k-points) and 39 s (64 k-points) on 4 vCPUs (AMD EPYC).", "G₀W₀@HSE06 quasiparticle energies with their ground state, 4 runs (4 atoms): from 13 s (4 k-points, 648 bands, 165 eV screening cutoff) to 51 s (4 k-points, 2,330 bands, 400 eV screening cutoff) on 16 vCPUs, summing to 1.9 min.", "G₀W₀@HSE06 quasiparticle energies with their ground state (4 atoms, 256 k-points, 314 bands, 100 eV screening cutoff): 78 s on 60 vCPUs (AMD EPYC).", "r²SCAN+rVV10 single point with band energies, 2 runs (4 atoms, 384 k-points): 5 s (bands at 24 k-points) and 12 s (bands at 26 k-points) on 4 vCPUs (Intel Xeon).", "r²SCAN single point, 2 runs (4 atoms): 4 s (72 k-points) and 17 s (1,694 k-points) on 4 vCPUs (Intel Xeon).", "r²SCAN single point with band energies, 3 runs (4 atoms, 384 k-points): from 9 s (bands at 13 k-points) to 13 s (bands at 186 k-points) on 4 vCPUs (Intel Xeon), summing to 31 s.", "r²SCAN+SOC single point with band energies (4 atoms, 216 k-points, with a search for the band edges over many further k-points): 41 s on 4 vCPUs (AMD EPYC 9R45).", "r²SCAN single point with band energies (4 atoms, 384 k-points, bands at 2 k-points): 5 s on 4 vCPUs (Intel Xeon 6975P-C).", "Together these used 2.0 vCPU-hours."]}}